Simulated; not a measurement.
{"title": "On MgCl₂(10-14), one Mg atom takes 2 dmae in exchange for the surface's halide", "sort": "ligand exchange", "process": "A model of a step in thermal atomic layer etching. Materials and reagents are varied systematically, so this pair needn't be a known or workable etch.", "surface": "MgCl₂(10-14). The reacting atom is one of the top Mg atoms, chosen for its low coordination. It starts with 5 Cl as neighbours, of which no Cl is terminal.", "notation": "Each energy is that of its equation's right side less the left, so it's negative where energy is released. What isn't in square brackets is a gas. dmae is 2-dimethylaminoethoxide.", "series": [{"series": "On chlorides, heavier halides and chlorinated surfaces, a metal atom takes 2 dmae in exchange for the surface's halide", "what_changes": "the surface", "here": "MgCl₂(10-14)"}, {"series": "On the (10-14) face of a dichloride of the CdCl₂ type, a metal atom takes 2 dmae in exchange for the surface's halide", "what_changes": "the compound", "here": "MgCl₂"}, {"series": "On MgCl₂(10-14), one Mg atom takes 2 of an anionic ligand in exchange for the surface's halide", "what_changes": "the ligand", "here": "dmae"}, {"series": "On MgCl₂(10-14), one Mg atom takes one dmae after another", "what_changes": "their number", "here": 2}, {"series": "On chlorides, heavier halides and chlorinated surfaces, a metal atom takes as many dmae as its valence", "what_changes": "the surface", "here": "MgCl₂(10-14)"}], "method": {"slab": "The slab was cut from the crystal, at r²SCAN+rVV10's lattice, as a stoichiometric and nonpolar one whose ending the learned potential PET-MAD chose. Both its sides were relaxed in r²SCAN+rVV10 before its lowest atoms were held. For this record DFT relaxed all but the 18 held atoms of the slab's 72 (Mg₂₄Cl₄₈), in a periodic cell of 13.03 by 13.03 Å at 113° (1.56 nm²) that is 27.5 Å high.", "dft": "Plane-wave PAW DFT in our DFT code, with a cutoff of 570 eV (around which the plane waves fade out), the Γ point alone, Gaussian smearing of 0.02 eV and a dipole correction. Each gas is one molecule in a box, at the same cutoff. Structures were converged on r²SCAN+rVV10's own forces, to 0.03 eV/Å unless a doubt says otherwise, by our optimiser, in which a learned potential only chooses the next point. Each energy is then a single point with a search for lower electronic states, magnetic ones included. The values in HSE06-D3(BJ), rev-vdW-DF2, RPBE and ωB97M-V are such single points on r²SCAN+rVV10's structures, and not those methods' own minima or saddles. RPBE has no dispersion term, so can put a state that dispersion binds, as it does a large adsorbed molecule, far too high.", "search": "Each changed surface was searched with the potential PET-MAD-S 1.6, learned from r²SCAN without spin, with D3(BJ) added, in 144 to 576 relaxations from random starts, short hot dynamics, ligands placed anew and hops of anions. Only forms in which every ligand is whole and bonded to the reacting atom, and no other metal atom has moved by over 1.6 Å, were counted. Those counts include a deeper search, from new starts and with more moves of anions, for the surface with 2 dmae on its Mg atom and 2 Cl fewer and the surface without its Mg atom and 2 Cl. The vacancy was also searched without the limit on moves, which gained 0.1 eV at most. Molecules' shapes and spins were searched with the learned potential OrbMol-v2. DFT relaxed the lowest one or few of each, and its own lowest is given. A lower form may exist.", "crystal": "The bulk crystal is MgCl₂ in the space group R-3m, relaxed in r²SCAN+rVV10, with a 7×7×7 mesh of k-points."}, "known_errors": ["This sort missed our check against the temperatures at which chlorosilanes and TiCl₄ begin to etch fluoride powders, which tests only an order. Over 17 cases, the energy of an atom's whole removal from one flat face in r²SCAN+rVV10 put 28 of 38 like pairs (74%) in the measured order, where the mark was 75% and chance gives 50%. Those cases rest on seven slabs, and no other ligand or sort of surface was tested.", "A search with twice the effort and another seed led DFT to a form of one of the changed surfaces over 0.1 eV lower in 11 of 46 repeated cases (by up to 1.33 eV). Those repeats were made without any deeper search. On halides, slabs with 1.5 to 2.1 times the atoms changed 12 cases' energies by 0.076 eV on average (2.1% of their mean size), and by at most 0.22. VASP, on the same structures and where it found the same total moments, changed 26 cases' energies by 0.035 eV on average (1.3% of their mean size), and by at most 0.18. A finer k-mesh changed 24 cases' energies by 0.007 eV on average (0.2% of their mean size), and by at most 0.08.", "With two or more ligands on the atom, one search alone can miss a far lower form. ", "Molecules and crystals passed our check of the changes between like cases, against measured or tabulated enthalpies, which include the vibrations that these energies lack. r²SCAN+rVV10's mean errors, with their shares of the enthalpies' mean size, were 0.17 eV (5%) for 19 sublimations of halides, 0.10 eV (9%) for 13 gaseous dimers and adducts, 0.31 eV (33%) for 9 gas reactions that each exchange two to four F for Cl (half of it from InF₃ alone) and 0.33 eV (35%) for 4 reactions that form gaseous acetylacetonates. In the first two groups its values mostly lie above the enthalpies. On r²SCAN+rVV10's structures the four shares were 4, 8, 50 and 52% in HSE06-D3(BJ); 11, 10, 39 and 46% in rev-vdW-DF2; 43, 42, 41 and 53% in RPBE; 4, 5, 35 and 24% in ωB97M-V.", "Energies are electronic ones, extrapolated to no smearing, with no zero-point, thermal or entropy terms and no spin–orbit coupling. They hold for this slab and coverage, and the slab's size wasn't varied for this case.", "These are differences between minima. No barrier was calculated, nor any decomposition of the ligands, and each gas is the one written molecule, though some would condense or form larger ones."], "values": [{"quantity": "energy to take up the last ligand from its acid", "definition": "[the surface with 1 dmae on its Mg atom and 1 Cl fewer] + Hdmae → [the surface with 2 dmae on its Mg atom and 2 Cl fewer] + HCl", "eV": {"r²SCAN+rVV10": -0.4, "HSE06-D3(BJ)": -0.32, "rev-vdW-DF2": -0.39, "RPBE": 0.38, "ωB97M-V": -0.48}, "agreement": "The 4 methods with dispersion agree on the sign, and span 0.16 eV, or 40% of r²SCAN+rVV10's value. RPBE, without dispersion, has the opposite sign to r²SCAN+rVV10."}, {"quantity": "energy for the atom to leave with its ligands", "definition": "[the surface with 2 dmae on its Mg atom and 2 Cl fewer] → [the surface without its Mg atom and 2 Cl] + Mg(dmae)₂", "eV": {"r²SCAN+rVV10": 4.73, "HSE06-D3(BJ)": 4.76, "rev-vdW-DF2": 4.38, "RPBE": 2.32, "ωB97M-V": 4.94}, "agreement": "The 4 methods with dispersion agree on the sign, and span 0.56 eV, or 12% of r²SCAN+rVV10's value. RPBE, without dispersion, has the same sign as r²SCAN+rVV10."}, {"quantity": "energy for the atom to leave as its plain halide", "definition": "[the starting surface] → [the surface without its Mg atom and 2 Cl] + MgCl₂", "eV": {"r²SCAN+rVV10": 3.39, "HSE06-D3(BJ)": 3.48, "rev-vdW-DF2": 3.07, "RPBE": 1.98, "ωB97M-V": 3.39}, "agreement": "The 4 methods with dispersion agree on the sign, and span 0.41 eV, or 12% of r²SCAN+rVV10's value. RPBE, without dispersion, has the same sign as r²SCAN+rVV10."}, {"quantity": "energy of the whole removal from this site", "definition": "[the starting surface] + 2 Hdmae → [the surface without its Mg atom and 2 Cl] + Mg(dmae)₂ + 2 HCl", "eV": {"r²SCAN+rVV10": 3.63, "HSE06-D3(BJ)": 3.83, "rev-vdW-DF2": 3.32, "RPBE": 2.7, "ωB97M-V": 3.69}, "agreement": "The 4 methods with dispersion agree on the sign, and span 0.51 eV, or 14% of r²SCAN+rVV10's value. RPBE, without dispersion, has the same sign as r²SCAN+rVV10."}, {"quantity": "energy of the whole removal from the bulk crystal", "definition": "[one Mg atom's share of the bulk crystal] + 2 Hdmae → Mg(dmae)₂ + 2 HCl", "eV": {"r²SCAN+rVV10": 2.96, "HSE06-D3(BJ)": 3.13, "rev-vdW-DF2": 2.67, "RPBE": 2.24, "ωB97M-V": 3.0}, "agreement": "The 4 methods with dispersion agree on the sign, and span 0.46 eV, or 16% of r²SCAN+rVV10's value. RPBE, without dispersion, has the same sign as r²SCAN+rVV10."}], "states": {"about": "All of these are r²SCAN+rVV10's, unless a key names another method. An atom's number is its place in the cell, and a bonded neighbour is any atom within about 1.3 times the sum of the covalent radii. A slab's gap and edges are those of the whole thin slab at its k-points, surface states and underside included, so they aren't the material's own. Where a molecule has no bound empty level, its LUMO is a state of its box. The dipole is the whole cell's, and is positive where its positive end is on top. Numbers differ from state to state. Positions are those of the reacting atom, its ligands and their bonded neighbours, or of the atoms around a vacancy, with the vacuum along +z.", "each": [{"state": "the starting surface", "formula": "Mg₂₄Cl₄₈", "bonded_neighbours_Å": {"Mg24": "Cl66 2.39, Cl61 2.39, Cl48 2.44, Cl58 2.56, Cl59 2.56"}, "bonds_that_tie_it_to_the_surface_Å": {"Mg24": [2.39, 2.39, 2.44, 2.56, 2.56]}, "bader_charges_e": {"Mg24": 1.74}, "gap_eV": {"r²SCAN+rVV10": 6.11, "HSE06-D3(BJ)": 6.69}, "band_edges_from_the_vacuum_eV": {"r²SCAN+rVV10": {"highest_filled": -7.84, "lowest_empty": -1.73}, "HSE06-D3(BJ)": {"highest_filled": -8.43, "lowest_empty": -1.74}}, "dipole_e_Å": 0.01, "positions_Å": "Mg24 9.83 1.74 13.87; Cl48 9.98 1.96 11.45; Cl58 9.31 4.24 13.98; Cl59 12.34 2.24 13.98; Cl61 10.53 -0.49 14.39; Cl66 7.51 1.51 14.39"}, {"state": "the surface with 1 dmae on its Mg atom and 1 Cl fewer", "formula": "Mg₂₄C₄H₁₀NOCl₄₇", "other_starts_relaxed_by_dft_lie_higher_by_eV": [0.1, 0.1, 0.33], "bonded_neighbours_Å": {"Mg24": "O72 2.18, N75 2.26, Cl60 2.43, Cl65 2.49, Cl48 2.58, Cl58 2.68"}, "bonds_that_tie_it_to_the_surface_Å": {"Mg24": [2.43, 2.49, 2.58, 2.68]}, "ligands'_bonds_to_metal_atoms_Å": ["dmae: O72–Mg15 2.13, O72–Mg20 2.05, O72–Mg24 2.18, N75–Mg24 2.26"], "rise_from_its_starting_place_Å": 0.28, "bader_charges_e": {"Mg24": 1.74, "O72": -1.42, "N75": -1.12, "sum over the ligands": -0.88}, "gap_eV": {"r²SCAN+rVV10": 5.83, "HSE06-D3(BJ)": 6.52}, "dipole_e_Å": 0.56}, {"state": "the surface with 2 dmae on its Mg atom and 2 Cl fewer", "formula": "Mg₂₄C₈H₂₀N₂O₂Cl₄₆", "other_starts_relaxed_by_dft_lie_higher_by_eV": [0.05, 0.14, 0.25, 0.6], "bonded_neighbours_Å": {"Mg24": "O71 2.19, O87 2.19, Cl48 2.38, Cl59 2.42, Cl64 2.42"}, "bonds_that_tie_it_to_the_surface_Å": {"Mg24": [2.38, 2.42, 2.42]}, "ligands'_bonds_to_metal_atoms_Å": ["dmae: O71–Mg17 2.05, O71–Mg23 2.19, O71–Mg24 2.19, N74–Mg23 2.27", "dmae: O87–Mg15 2.19, O87–Mg20 2.05, O87–Mg24 2.19, N90–Mg15 2.27"], "rise_from_its_starting_place_Å": -0.18, "bader_charges_e": {"Mg24": 1.74, "O71": -1.41, "N74": -1.12, "O87": -1.41, "N90": -1.11, "sum over the ligands": -1.77}, "gap_eV": {"r²SCAN+rVV10": 5.83, "HSE06-D3(BJ)": 6.49}, "band_edges_from_the_vacuum_eV": {"r²SCAN+rVV10": {"highest_filled": -6.51, "lowest_empty": -0.69}, "HSE06-D3(BJ)": {"highest_filled": -7.18, "lowest_empty": -0.7}}, "dipole_e_Å": 1.0, "positions_Å": "Mg15 12.90 0.18 14.15; Mg17 9.37 4.35 11.55; Mg20 12.42 2.34 11.55; Mg23 7.20 3.97 14.16; Mg24 9.96 1.94 13.69; Cl48 9.96 1.93 11.31; Cl59 10.56 -0.29 14.40; Cl64 7.68 1.63 14.44; O71 9.31 4.02 13.57; C72 9.85 4.98 14.48; C73 9.52 4.57 15.90; N74 8.06 4.65 16.15; C75 7.75 6.01 16.63; C76 7.67 3.71 17.21; H77 10.93 5.08 14.36; H78 9.44 5.98 14.27; H79 9.81 3.53 16.05; H80 10.08 5.18 16.63; H81 8.12 6.76 15.94; H82 6.67 6.13 16.71; H83 8.21 6.18 17.61; H84 7.88 2.69 16.90; H85 8.20 3.93 18.15; H86 6.59 3.80 17.38; O87 12.14 2.15 13.58; C88 12.84 3.01 14.48; C89 12.57 2.55 15.91; N90 13.17 1.22 16.15; C91 14.55 1.41 16.65; C92 12.42 0.50 17.20; H93 12.53 4.05 14.36; H94 13.91 2.98 14.28; H95 11.49 2.45 16.06; H96 12.94 3.29 16.63; H97 15.12 2.05 15.98; H98 15.05 0.45 16.73; H99 14.52 1.88 17.65; H100 12.42 1.06 18.14; H101 11.40 0.34 16.87; H102 12.89 -0.47 17.36"}, {"state": "Hdmae", "formula": "C₄H₁₁NO", "bonded_neighbours_Å": {"H1": "O2 0.97"}, "bader_charges_e": {"H1": 0.57, "O2": -1.14, "N5": -1.05}}, {"state": "HCl", "formula": "HCl", "bonded_neighbours_Å": {"H1": "Cl2 1.28"}, "bader_charges_e": {"H1": 0.29, "Cl2": -0.29}}, {"state": "the surface without its Mg atom and 2 Cl", "formula": "Mg₂₃Cl₄₆", "bonded_neighbours_Å": {"Cl46": "Mg20 2.39, Mg17 2.39", "Cl63": "Mg23 2.30, Mg17 2.50", "Cl57": "Mg15 2.29, Mg20 2.50", "Mg17": "Cl46 2.39, Cl63 2.50, Cl49 2.51, Cl56 2.58, Cl44 2.59, Cl32 2.61", "Mg23": "Cl63 2.30, Cl62 2.34, Cl56 2.39, Cl54 2.40", "Mg15": "Cl57 2.29, Cl59 2.34, Cl47 2.39, Cl58 2.40", "Cl56": "Mg23 2.39, Mg14 2.50, Mg17 2.58", "Mg14": "Cl44 2.46, Cl31 2.47, Cl40 2.47, Cl56 2.50, Cl41 2.53, Cl54 2.54"}, "gap_eV": {"r²SCAN+rVV10": 5.61, "HSE06-D3(BJ)": 6.21}, "dipole_e_Å": 0.23, "positions_Å": "Mg14 6.40 6.47 11.41; Mg15 13.34 -0.01 13.90; Mg17 9.42 4.27 11.63; Mg23 6.79 4.21 13.86; Cl46 9.98 1.95 11.47; Cl56 6.86 4.01 11.48; Cl57 12.39 2.07 14.11; Cl63 9.07 4.16 14.10"}, {"state": "Mg(dmae)₂", "formula": "MgC₈H₂₀N₂O₂", "bonded_neighbours_Å": {"Mg1": "O18 1.88, O2 1.88, N21 2.17, N5 2.17"}, "bader_charges_e": {"Mg1": 1.73, "O2": -1.35, "N5": -1.14, "O18": -1.35, "N21": -1.14}, "homo_lumo_gap_eV": {"r²SCAN+rVV10": 4.55, "HSE06-D3(BJ)": 5.05}, "positions_Å": "Mg1 9.96 9.94 10.01; O2 10.03 10.80 11.68; C3 9.92 9.97 12.77; C4 9.16 8.68 12.42; N5 9.64 8.12 11.14; C6 10.99 7.56 11.28; C7 8.74 7.09 10.63; H8 9.38 10.44 13.61; H9 10.91 9.69 13.19; H10 8.10 8.93 12.27; H11 9.22 7.93 13.23; H12 11.67 8.32 11.66; H13 11.34 7.23 10.30; H14 11.00 6.71 11.97; H15 8.68 6.23 11.30; H16 7.73 7.51 10.51; H17 9.09 6.75 9.65; O18 10.81 9.54 8.38; C19 10.16 9.98 7.25; C20 8.64 10.12 7.50; N21 8.39 10.81 8.79; C22 8.76 12.23 8.73; C23 7.00 10.68 9.21; H24 10.27 9.29 6.40; H25 10.55 10.95 6.89; H26 8.21 9.12 7.59; H27 8.13 10.65 6.68; H28 8.13 12.77 8.00; H29 9.80 12.33 8.42; H30 8.64 12.67 9.71; H31 6.32 11.17 8.50; H32 6.73 9.62 9.27; H33 6.87 11.13 10.19"}, {"state": "MgCl₂", "formula": "MgCl₂", "bonded_neighbours_Å": {"Mg1": "Cl3 2.17, Cl2 2.17"}, "bader_charges_e": {"Mg1": 1.7, "Cl3": -0.85}}]}, "run_times": ["r²SCAN+rVV10 relaxation in our DFT code, with the learned potential PET-MAD choosing the steps, 12 runs (69 to 102 atoms): 32 to 231 s each on 16 vCPUs (AMD EPYC, Intel Xeon).", "r²SCAN+rVV10 single point in our DFT code, with a search for lower electronic states, 12 runs (69 to 102 atoms): 41 to 150 s each on 16 vCPUs (AMD EPYC, AMD EPYC 9755, Intel Xeon).", "search for low forms with the learned potential PET-MAD and D3(BJ), 7 runs (69 to 102 atoms): 631 to 3,151 s each on 16 vCPUs (AMD EPYC, Intel Xeon).", "search for low forms with the learned potential PET-MAD and D3(BJ) (72 atoms): 711 s on 32 vCPUs (AMD EPYC).", "rev-vdW-DF2 single point in our DFT code, with a search for lower electronic states, 5 runs (69 to 102 atoms): 30 to 77 s each on 16 vCPUs (AMD EPYC, Intel Xeon).", "RPBE single point in our DFT code, with a search for lower electronic states, 5 runs (69 to 102 atoms): 20 to 76 s each on 16 vCPUs (AMD EPYC, Intel Xeon).", "HSE06-D3(BJ) single point in our DFT code, with a search for lower electronic states, 3 runs (69 to 72 atoms): 12 to 16 s each on one H200.", "ωB97M-V single point in our DFT code, with a search for lower electronic states, 3 runs (69 to 72 atoms): 26 to 29 s each on one H200.", "HSE06-D3(BJ) single point in our DFT code, with a search for lower electronic states, 2 runs (87 to 102 atoms): 15 to 16 s each on one H100.", "ωB97M-V single point in our DFT code, with a search for lower electronic states, 2 runs (87 to 102 atoms): 30 to 35 s each on one H100.", "search for a molecule's low forms with the learned potential OrbMol-v2, 4 runs (2 to 33 atoms): 8 to 108 s each on 8 vCPUs (AMD EPYC).", "r²SCAN+rVV10 relaxation of a molecule in our DFT code, with the learned potential OrbMol-v2 choosing the steps, 4 runs (2 to 33 atoms): 13 to 90 s each on 16 vCPUs (AMD EPYC).", "r²SCAN+rVV10 single point of a molecule in our DFT code, with a search for lower electronic states, 3 runs (2 to 17 atoms): 36 to 51 s each on 8 vCPUs (AMD EPYC).", "rev-vdW-DF2 single point of a molecule in our DFT code, with a search for lower electronic states, 3 runs (2 to 17 atoms): 21 to 31 s each on 8 vCPUs (AMD EPYC).", "RPBE single point of a molecule in our DFT code, with a search for lower electronic states, 3 runs (2 to 17 atoms): 9 to 18 s each on 8 vCPUs (AMD EPYC).", "HSE06-D3(BJ) single point of a molecule in our DFT code, with a search for lower electronic states (17 atoms): 17 s on one H200.", "ωB97M-V single point of a molecule in our DFT code, with a search for lower electronic states (17 atoms): 19 s on one H200.", "HSE06-D3(BJ) single point of a molecule in our DFT code, with a search for lower electronic states, 2 runs (2 to 3 atoms): 17 to 25 s each on 8 vCPUs (AMD EPYC).", "ωB97M-V single point of a molecule in our DFT code, with a search for lower electronic states, 2 runs (2 to 3 atoms): 52 to 60 s each on 8 vCPUs (AMD EPYC).", "r²SCAN+rVV10 single point of a molecule in our DFT code, with a search for lower electronic states (33 atoms): 68 s on 16 vCPUs (Intel Xeon).", "rev-vdW-DF2 single point of a molecule in our DFT code, with a search for lower electronic states (33 atoms): 55 s on 16 vCPUs (AMD EPYC 9755).", "RPBE single point of a molecule in our DFT code, with a search for lower electronic states (33 atoms): 29 s on 16 vCPUs (AMD EPYC).", "HSE06-D3(BJ) single point of a molecule in our DFT code, with a search for lower electronic states (33 atoms): 12 s on one H100.", "ωB97M-V single point of a molecule in our DFT code, with a search for lower electronic states (33 atoms): 26 s on one H100.", "r²SCAN+rVV10 single point of the bulk crystal in our DFT code, with a search for lower electronic states (3 atoms): 4 s on 16 vCPUs (AMD EPYC).", "rev-vdW-DF2 single point of the bulk crystal in our DFT code, with a search for lower electronic states (3 atoms): 4 s on 16 vCPUs (AMD EPYC).", "RPBE single point of the bulk crystal in our DFT code, with a search for lower electronic states (3 atoms): 4 s on 16 vCPUs (AMD EPYC).", "HSE06-D3(BJ) single point of the bulk crystal in our DFT code, with a search for lower electronic states (3 atoms): 69 s on 16 vCPUs (AMD EPYC).", "ωB97M-V single point of the bulk crystal in our DFT code, with a search for lower electronic states (3 atoms): 16 s on one H200."]}